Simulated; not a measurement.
{"formula": "EuMo6S8", "space_group": "P-1", "property": "surface energy and work function", "of": {"face": "(0 1 0)", "terminations": ["Eu, with S at 0.82 Å beneath it as cut", "S, with MoS at 0.73 Å beneath it as cut"]}, "method": {"name": "r²SCAN on a slab", "program": "dft", "known_error": "In our r²SCAN tests on four faces of Fe and Ni, work functions were 0.25 to 1.0 eV too low, and Fe's mean surface energy matched measurement; other magnets' are untested."}, "notes": ["The slab was started in the crystal's magnetic order, and no other was tried at the face.", "The surface stress is rough: in our test on one face of a metal, it went from 0.8 to 1.9 N/m with the mesh and the thickness.", "The moments are sizes, for each element's outermost atoms, however deep those lie. Each is within a sphere whose radius is about 0.4 of its atom's shortest bond, so a change in that bond at the face changes the value by that alone.", "The cut breaks 9.3 Eu–S (2.81 to 3.11 Å), 4.6 Mo–S (2.61 Å) and 2.3 Mo–Mo (3.29 Å) bonds per nm², for the two new faces together.", "The slab's two sides differ, so its energy and stress are their means, and any pair of numbers is in the order of the terminations.", "The slab is bare and stoichiometric. A learned potential (PET-OMat) chose its cut and starting positions, from which r²SCAN relaxed it, with its middle held. A reconstruction may have been missed, and no other thickness was tried.", "The remaining notes are on the crystal's structure and ground state.", "The crystal's structure is within 0.1 Å of space group R-3.", "r²SCAN puts Eu's filled 4f levels too high, which narrows the gap of a compound of divalent Eu or closes it, and its volume can be 5% too small.", "r²SCAN can choose the wrong magnetic order in a metal."], "caution": "The crystal's structure or ground state is in some doubt; see the notes after the results.", "structure": {"cell": {"a": 6.532, "b": 6.577, "c": 6.586, "alpha": 89.37, "beta": 89.4, "gamma": 88.88}, "sites": [["Eu", "1a", 0, 0, 0], ["Mo", "2i", 0.233, 0.561, 0.42], ["Mo", "2i", 0.4189, 0.23, 0.5615], ["Mo", "2i", 0.4376, 0.5815, 0.7697], ["S", "2i", 0.1262, 0.3791, 0.7446], ["S", "2i", 0.2463, 0.2412, 0.2441], ["S", "2i", 0.2561, 0.8751, 0.6224], ["S", "2i", 0.3788, 0.7423, 0.1262]], "relaxed_in": "r²SCAN", "starting_structure": "a measured one from the Crystallography Open Database", "slab": {"atoms": 30, "thickness_A": 13.2, "surface_cell": {"a": 6.53, "b": 6.59, "gamma": 90.6}}}, "values": {"mean_surface_energy_J_per_m2": 0.67, "work_function_eV": [2.6, 5.45], "mean_tensile_surface_stress_averaged_over_directions_N_per_m": -0.6, "outer_atoms_move_out_from_slab_middle_A": [{"Eu": -0.61}, {"S": 0.03}], "moment_within_spheres_of_topmost_atoms_μB": [{"Eu": 6.72}, {"Eu": 6.64}], "their_moment_within_spheres_in_the_crystal_μB": [{"Eu": 6.64}, {"Eu": 6.64}]}, "ground_state": {"method": "r²SCAN", "program": "dft", "energy_above_hull_meV_per_atom": 0, "magnetic_order": "ferromagnetic", "kind_of_order_is_decided_in_this_method": false}, "notes_on_the_results": {"notes": ["Another cut of this face gives 0.59 J/m².", "The remaining notes are on the crystal's structure and ground state.", "The magnetic order is undecided, since the lowest states are too close to rank with confidence.", "The ground state's Fermi level lies about 0.4 eV below a gap of about 1.1 eV, with 2 holes between them for every 15 atoms."]}, "run_times": {"this_property": ["The learned potential PET-OMat, first guess at the structure, which DFT may not use (15 atoms): 10 s on 4 vCPUs (Intel Xeon).", "The learned potential PET-OMat, screening and relaxations of candidate slabs, 3 runs (at most 96 atoms): from 69 s (1 face) to 4.3 min (15 faces) on 16 vCPUs, summing to 6.7 min.", "r²SCAN relaxation in a fixed cell, 5 runs (spin-polarised, cell with vacuum): from 3.6 min (45 atoms, 24 k-points, 6 steps) to 7.5 min (60 atoms, 18 k-points, 10 steps) on 16 vCPUs (AMD EPYC), summing to 26 min.", "r²SCAN single point, 10 runs (spin-polarised): from 1.9 min (15 atoms, 810 k-points) to 13 min (30 atoms, 450 k-points) on 16 vCPUs, summing to 48 min.", "Together these used 21 vCPU-hours.", "These runs were for 5 cuts of its faces together."]}}